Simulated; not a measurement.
{"formula": "K2CoPt2O6", "space_group": "C2/m", "property": "relaxed structure and formation energy", "method": {"name": "r²SCAN+U (U = 2.3 eV on Co)", "program": "our DFT code", "known_error": "On oxides and halides with a U in our tests, it missed measured formation enthalpies by 0.03 eV per atom and volumes by 1% on average. Its competing phases and elements may have used any of our builds. Put on one zero, their energies agreed within 0.13 meV per atom in nine of ten, but about one magnetic run in fifty ended in another state."}, "notes": ["A learned potential took the relaxation's first steps, and DFT finished it. No distortion of lower symmetry was looked for, except any that an order of spins or orbitals brings, so the crystal may be unstable against one.", "The values with spin–orbit coupling rest on a further run, with no atom moved and the spins started along c. All the others leave it out. In our tests on six compounds, our DFT code and VASP differed by 0.01 eV per atom on average in the coupling's effect on the formation energy.", "The hull is built from a list of measured and predicted phases of these elements, in the same method. Most of those were relaxed by a learned potential and then loosely by DFT, which in a few left the potential's cell as it was.", "The energies of the metals with a U, and of O₂, F₂ and Cl₂, each have a shift that is fitted to measured formation enthalpies.", "A label such as O1 counts that element's sites, in the structure's order.", "The formation energy is relative to bcc K, Co's fitted energy, fcc Pt and O₂'s fitted energy.", "Our list of phases has no other structure of this formula, so none was compared.", "In our tests on oxides, the gap in r²SCAN with a U missed measured ones by 0.5 eV on average, and was about as often too wide as too narrow.", "r²SCAN+U can choose the wrong magnetic order, or give one to a crystal that really has none."], "caution": "Some of these results are doubtful; see the notes after them.", "structure": {"cell": {"a": 5.405, "b": 9.417, "c": 6.237, "beta": 106.33}, "sites": [["K", "4g", 0, 0.1645, 0], ["Co", "2c", 0, 0, 0.5], ["Pt", "4h", 0, 0.334, 0.5], ["O", "4i", 0.2889, 0, 0.3323], ["O", "8j", 0.2247, 0.1719, 0.6665]], "relaxed_in": "r²SCAN+U (U = 2.3 eV on Co)", "before_relaxation": {"source": "a calculated one from the Alexandria database", "space_group": "C2/m", "cell": {"a": 5.476, "b": 9.558, "c": 6.314, "beta": 106.41}, "sites": [["K", "4g", 0, 0.1646, 0], ["Co", "2c", 0, 0, 0.5], ["Pt", "4h", 0, 0.3339, 0.5], ["O", "4i", 0.2863, 0, 0.3346], ["O", "8j", 0.224, 0.1719, 0.6661]]}}, "values": {"formation_energy_eV_per_atom": -1.237, "energy_above_hull_meV_per_atom": 0, "band_gap_eV": 2.12, "gap_is_direct": false, "least_direct_gap_eV": 2.15, "density_g_per_cm3": 6.79, "volume_Å3_per_atom": 13.85, "magnetic_order": "ferromagnetic", "kind_of_order_is_decided_in_this_method": false, "net_moment_μB_per_formula_unit": 3.0, "formation_energy_with_spin_orbit_eV_per_atom": -1.252, "band_gap_with_spin_orbit_eV": 2.15, "dimensions_of_bonding": 3, "is_polar": false, "nearest_neighbours_Å": {"Pt–O": 2.04, "Co–O": 2.11, "K–O": 2.68}, "neighbours": {"K": "6 O (2 at 2.68, 2 at 2.69 and 2 at 2.70 Å)", "Co": "6 O at 2.11 Å [CoO₆ octahedron, angles 80 to 100°]", "Pt": "6 O at 2.04 Å [PtO₆ octahedron, angles 80 to 98°]", "O1": "2 Pt at 2.04 Å, 1 Co at 2.11 Å and 2 K at 2.70 Å", "O2": "2 Pt at 2.04 Å, 1 Co at 2.11 Å and 2 K at 2.68 and 2.69 Å"}, "shortest_distances_of_other_pairs_Å": {"K–K": 3.1, "Co–Pt": 3.12, "Pt–Pt": 3.13, "K–Co": 3.48, "K–Pt": 3.5}, "lowest_mixture_of_other_formulas": [{"formula": "K2Co2PtO6", "space_group": "C2/m", "share_of_atoms": 0.407, "formation_energy_eV_per_atom": -1.322, "structure_is_by_analogy": true}, {"formula": "K2Pt3O7", "space_group": "Pnma", "share_of_atoms": 0.404, "formation_energy_eV_per_atom": -1.087, "structure_is_by_analogy": true}, {"formula": "K3Pt2O4", "space_group": "Cmcm", "share_of_atoms": 0.121, "formation_energy_eV_per_atom": -1.275, "structure_is_from": "the Materials Project"}, {"formula": "CoPtO2", "space_group": "R-3m", "share_of_atoms": 0.067, "formation_energy_eV_per_atom": -1.012, "structure_is_from": "the Materials Project"}], "energy_above_that_mixture_meV_per_atom": -37}, "notes_on_the_results": {"notes": ["The lowest orders that were compared lie within 1 meV per magnetic atom of each other, so in this method the crystal would order only below about 10 K, if at all, unless other pairs of spins couple more strongly.", "Through its 6 O, Co shares edges with 6 Pt. Through its 6 O, Pt shares edges with 3 Co and 3 Pt. That count leaves out K.", "The magnetic order is undecided, since the lowest states are too close to rank with confidence.", "Occupations of the d shells' natural orbitals, out of 1 for each spin, with U = 2.3 eV on Co: Co, majority 1.00 × 5 and minority 0.99 × 2, 0.13, 0.12, 0.04.", "The electrons with a U may settle in several states, and this is the lowest that a search found in this cell.", "The band gap runs from the top of the valence bands at the zone-boundary point k = (0, 1, 0.5) in the majority spin to the bottom of the conduction bands at a point near k = (0.69, 0, −0.28) in the other. The least direct gap within one spin lies at a point near k = (0.28, 1, 0.25). Here k is in the reciprocal axes of the conventional cell."]}, "run_times": {"relaxation_and_ground_state": ["The learned potential PET-OMat, first guess at the structure, which DFT may not use (11 atoms): 11 s on 4 vCPUs (AMD EPYC).", "Our DFT code, r²SCAN+U single point, 10 runs (11 atoms): from 12 s (40 k-points, spin-polarised, light settings) to 38 s (80 k-points, spin-polarised) on 4 vCPUs (Intel Xeon), summing to 3.4 min.", "Our DFT code, r²SCAN+U single point, 8 runs (spin-polarised): from 7 s (22 atoms, 40 k-points, light settings) to 29 s (11 atoms, 240 k-points) on 16 vCPUs, summing to 2.3 min.", "Our DFT code, r²SCAN+U search for the lowest filling of the orbitals, 2 runs (11 atoms, 18 k-points, spin-polarised, light settings): 15 s to 1.9 min each on 4 vCPUs (Intel Xeon).", "Our DFT code, r²SCAN+U relaxation (11 atoms, 80 k-points, spin-polarised, 5 steps): 24 s on 16 vCPUs (Intel Xeon).", "Our DFT code, r²SCAN+U single point with band energies, 3 runs (11 atoms, 240 k-points, spin-polarised): from 16 s (bands at 17 k-points) to 30 s (bands at 115 k-points) on 16 vCPUs (Intel Xeon), summing to 63 s.", "Our DFT code, r²SCAN+U single point with band energies (11 atoms, 45 k-points, bands at 22 k-points, spin-polarised): 26 s on 4 vCPUs (Intel Xeon).", "Our DFT code, r²SCAN+U+SOC single point with band energies (11 atoms, 45 k-points, bands at 22 k-points): 18 s on 16 vCPUs (Intel Xeon).", "Together these used 90 vCPU-minutes."]}}